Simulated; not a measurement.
{"formula": "Sc2GaB2", "space_group": "Cmmm", "property": "Bader charges", "method": {"name": "r²SCAN, with Bader's analysis of the density", "program": "our DFT code", "known_error": "In our tests on over 100 crystals, our DFT code's and VASP's mean charges of an element differed by 0.01 e in the median, and by about 0.3 e at most, in perchlorates, where our DFT code's match a calculation with all the electrons."}, "notes": ["A Bader charge is not an oxidation state: in a salt it's usually smaller, and in an alloy it also counts how the atoms share the space.", "Our own script averages the atoms' charges, and gives any maximum of the density on a bond between two like atoms of a non-metal or metalloid to those atoms.", "Electrons between the atoms, as in an electride, count as an atom's unless the density has a maximum there."], "values": {"mean_charges_e": {"Sc": 1.51, "Ga": -0.91, "B": -1.05}, "mean_basin_volumes_Å3": {"Sc": 10.4, "Ga": 21.5, "B": 12.1}}, "structure": {"cell": {"a": 3.161, "b": 11.664, "c": 3.604}, "sites": [["Sc", "4i", 0, 0.1379, 0], ["Ga", "2c", 0.5, 0, 0.5], ["B", "4j", 0, 0.2834, 0.5]], "relaxed_in": "r²SCAN", "starting_structure": "a calculated one from the Open Quantum Materials Database"}, "ground_state": {"method": "r²SCAN", "program": "our DFT code", "energy_above_hull_meV_per_atom": 85, "magnetic_order": "none"}, "run_times": {"this_property": ["Our DFT code, r²SCAN single point with Bader charges (5 atoms, 1,512 k-points): 15 s on 4 vCPUs (AMD EPYC)."]}}